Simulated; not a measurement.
{"formula": "Zr6NiAl2", "space_group": "P-62m", "property": "surface energy and work function", "of": {"face": "(0 0 0 1)", "terminations": ["Zr3Ni, with Zr3Al2 at 1.68 Å beneath it as cut", "Zr3Al2, with Zr3Ni at 1.68 Å beneath it as cut"]}, "method": {"name": "r²SCAN on a slab", "program": "dft", "known_error": "In our r²SCAN tests, work functions were 0.2 eV too low on average and up to 0.7 (37 faces of 16 crystals), and five elements' mean surface energies within 21% of measurement; compounds' are untested."}, "notes": ["The slab has no spin, so any moment that Ni would take up at the face is left out.", "The surface stress is rough: in our test on one face of a metal, it went from 0.8 to 1.9 N/m with the mesh and the thickness.", "The cut breaks 27.6 Zr–Zr (3.21 to 3.36 Å), 11.0 Zr–Al (2.94 Å) and 5.5 Zr–Ni (2.62 Å) bonds per nm², for the two new faces together.", "The slab's two sides differ, so its energy and stress are their means, and any pair of numbers is in the order of the terminations.", "The slab is bare and stoichiometric. A learned potential (PET-OMat) chose its cut and starting positions, from which r²SCAN relaxed it, with its middle held. A reconstruction may have been missed, and no other thickness was tried."], "structure": {"cell": {"a": 7.92, "c": 3.363}, "sites": [["Zr", "3f", 0.4023, 0, 0], ["Zr", "3g", 0.7471, 0, 0.5], ["Ni", "1a", 0, 0, 0], ["Al", "2d", "1/3", "2/3", 0.5]], "relaxed_in": "r²SCAN", "starting_structure": "a calculated one from the Materials Project", "slab": {"atoms": 36, "thickness_A": 13.5, "surface_cell": {"a": 7.92, "b": 7.92, "gamma": 120.0}}}, "values": {"mean_surface_energy_J_per_m2": 1.88, "work_function_eV": [3.31, 3.32], "mean_tensile_surface_stress_averaged_over_directions_N_per_m": 1.8, "outer_atoms_move_out_from_slab_middle_A": [{"Zr": -0.2, "Ni": -0.12}, {"Zr": -0.09, "Al": -0.18}]}, "ground_state": {"method": "r²SCAN", "program": "dft", "energy_above_hull_meV_per_atom": 6, "magnetic_order": "none"}, "run_times": {"this_property": ["The learned potential PET-OMat, first guess at the structure, which DFT may not use (9 atoms): 7 s on 4 vCPUs (Intel Xeon).", "The learned potential PET-OMat, screening and relaxations of candidate slabs, 3 runs (at most 112 atoms): from 31 s (1 face) to 2.6 min (8 faces) on 16 vCPUs, summing to 3.8 min.", "r²SCAN relaxation in a fixed cell, 3 runs (cell with vacuum, 6 steps): from 38 s (36 atoms, 25 k-points) to 1.8 min (27 atoms, 33 k-points) on 16 vCPUs (Intel Xeon), summing to 3.1 min.", "r²SCAN single point, 3 runs (cell with vacuum): from 26 s (36 atoms, 49 k-points) to 2.3 min (27 atoms, 68 k-points) on 16 vCPUs, summing to 3.5 min.", "r²SCAN single point, 3 runs (9 atoms): from 50 s (980 k-points) to 2.4 min (1,190 k-points) on 4 vCPUs (Intel Xeon), summing to 5.5 min.", "Together these used 3.1 vCPU-hours.", "These runs were for 3 cuts of its faces together."]}}